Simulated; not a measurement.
{"title": "Diffusion of Pd through Zr, as an interstitial", "series": ["Guests in Zr, between the sites", "Pd in elemental metals, between the sites"], "method": "Plane-wave PAW DFT in our DFT code, in a neutral periodic cell of the ideal crystal, of fixed size, at 0 K, with no zero-point energy or spin–orbit coupling. The learned potential PET-MAD-S 1.6 proposed starting structures, and gives none of the values. r²SCAN relaxed them with quicker settings: a 2×2×2 k-mesh, a smearing of 0.2 eV, coarser grids, larger cores for a host's late metals, and plane waves that fade out around 390 eV. r²SCAN's energies are single points at those structures, on a 5×5×4 mesh (interpolated from a coarser one) with that cutoff at 390 eV and a search for lower electronic and magnetic states, and are extrapolated from a smearing of 0.1 eV to none. PBEsol, RPBE and optB86b-vdW gave single points on the coarse mesh, with spin only where r²SCAN has moments and with those structures stretched to each one's own lattice, and take r²SCAN's correction for the mesh.", "search": "The potential found 3 forms and tried 35 paths between them. r²SCAN then made 16 relaxations, screened the saddles that could matter by single points, and made 22 climbing-image elastic bands, from bent starts. No saddle's vibrations were calculated. The search lets the guest push out a host atom that stays near, but adds no other defect to the ideal crystal. This is diffusion through the perfect lattice, while in a real film grain boundaries are often much faster.", "definitions": "The migration barrier is the highest saddle of the lowest path found on which the guest can travel without end, over the defect's lowest form. The highest saddle over the guest's own element is the solution energy plus the barrier. The guest comes from face-centred cubic Pd. A relaxation volume is by how much the defect would swell the crystal at a fixed shape (which the bulk modulus also assumes), and directions are on the conventional cell's three axes.", "known_errors": "Against measurements, the main method's activation energies, by the lower of both routes, were 24% off on average (0.28 eV, and at worst 56% too low, for Ni in Zr) for 5 fast diffusers in Ti and Zr. Differences between guests in one host were off by 0.26 eV, which is 26% of their mean size, and 6 of the 6 over 0.3 eV had the right sign. That misses our mark for the values. The barrier wasn't checked apart from the other terms. In tests, a final mesh 1.6 times as dense moved 9 barriers by 0.01 eV on average (0.4% of their size, and 0.03 eV at most), and 21 vacancies' formation energies by 0.03 eV on average (1.4% of their size, and 0.13 eV at most). Cells of twice the size moved 14 barriers by 0.09 eV on average (3.0% of their size, and 0.39 eV at most), and 12 vacancies' formation energies by 0.07 eV on average (2.3% of their size, and 0.29 eV at most). VASP in our DFT code's place moved 7 barriers by 0.01 eV on average (0.3% of their size, and 0.02 eV at most), and 4 vacancies' formation energies by 0.01 eV on average (0.3% of their size, and 0.02 eV at most). The search can miss a lower path or form. Of 53 routes that a test searched again, twice as hard and with other potentials, 4 ended with a saddle or a resting form over 0.1 eV lower, and 2 with one that much higher, by up to 23% of the barrier. ", "host": {"name": "Zr", "structure": "hexagonal close-packed", "space_group": "P6_3/mmc (194)", "r²SCAN lattice constants, Å": [3.245, 3.245, 5.155], "r²SCAN bulk modulus, GPa": 95, "supercell": "96 sites, at least 12.98 Å from their images"}, "values": {"migration barrier, eV": {"r²SCAN": 0.19, "PBEsol": 0.18, "RPBE": 0.11, "optB86b-vdW": 0.16}, "solution energy, eV": {"r²SCAN": 0.79, "PBEsol": 0.8, "RPBE": 0.91, "optB86b-vdW": 0.85}, "highest saddle over the guest's own element, eV": {"r²SCAN": 0.97, "PBEsol": 0.98, "RPBE": 1.03, "optB86b-vdW": 1.01}, "highest saddle over the guest on a host's site, eV": {"r²SCAN": 1.48, "PBEsol": 1.63, "RPBE": 1.63, "optB86b-vdW": 1.67}, "directions": "That barrier is for travel in all three dimensions.", "agreement": "r²SCAN, PBEsol, RPBE and optB86b-vdW put the migration barrier from 0.11 to 0.19 eV, a spread of 42% of r²SCAN's value."}, "rates": {"about": "Each is log₁₀ of a rate in s⁻¹, as ν exp(−E/kT) with that functional's energy. ν is 0.84 THz, the frequency in a sine-shaped well of the limiting hop's r²SCAN height, length and mass. That leaves out the entropy and the number of equivalent hops, which can add two or more decades, and an error of 0.1 eV is 0.75 decades at 400 °C. Where the barrier is under a few kT, this law doesn't hold.", "one interstitial's passages over the highest saddle": {"100 °C": {"r²SCAN": 9.4, "PBEsol": 9.5, "RPBE": 10.4, "optB86b-vdW": 9.8}, "400 °C": {"r²SCAN": 10.5, "PBEsol": 10.6, "RPBE": 11.1, "optB86b-vdW": 10.7}, "800 °C": {"r²SCAN": 11.1, "PBEsol": 11.1, "RPBE": 11.4, "optB86b-vdW": 11.2}}}, "the lowest form, in r²SCAN": {"form": "The guest lies off the sites, 1.09 Å from the nearest. Empty or shared site: Zr (1.1 Å from the guest). An atom of Zr lies off the sites, 2.52 Å from the guest.", "guest's nearest atoms' distances, Å": {"Zr": [2.52, 2.54, 2.68, 2.68, 3.02, 3.17, 3.18, 3.28]}, "guest's moment, μB": 0.0, "relaxation volume, Å³": 17.2, "atoms around the guest (x y z from it, Å)": "Zr -2.10 1.21 -0.71; Zr 0.94 -0.55 2.30; Zr 2.57 0.51 -0.54; Zr 0.84 -2.49 -0.54; Zr 0.69 -0.40 -2.91; Zr -0.78 2.31 2.03; Zr -2.39 -0.48 2.03; Zr 0.80 3.12 -0.61; Zr -2.31 -2.26 -0.61"}, "the highest saddle, in r²SCAN": {"on a hop in which": "the guest moves 2.75 Å and an atom of Zr moves 1.55 Å", "guest's nearest atoms' distances, Å": {"Zr": [2.5, 2.54, 2.57, 2.78, 2.82, 2.99, 3.23]}, "guest's moment, μB": 0.0, "relaxation volume, Å³": 19.4, "atoms around the guest (x y z from it, Å)": "Zr 1.08 -1.81 -1.34; Zr -1.31 2.02 -0.82; Zr -1.40 -0.19 2.14; Zr 2.00 1.75 -0.82; Zr 2.06 -0.18 1.92; Zr -2.71 -1.10 -0.61; Zr 0.41 2.63 1.83; Zr -1.10 -0.17 -3.18; Zr 0.37 -2.89 1.72"}, "path": {"about": "Energies here are r²SCAN's with the quicker settings, over form A, which is the lowest with the final ones. These hops can be repeated without end, and each round advances the guest by 1.62 Å along [0 1 0] on average.", "forms": {"A": {"energy, eV": 0.0, "form": "The guest lies off the sites, 1.09 Å from the nearest. Empty or shared site: Zr (1.1 Å from the guest). An atom of Zr lies off the sites, 2.52 Å from the guest."}, "B": {"energy, eV": 0.1, "form": "The guest lies off the sites, 1.68 Å from the nearest. Empty or shared site: Zr (1.7 Å from the guest). An atom of Zr lies off the sites, 2.49 Å from the guest."}}, "hops": [{"from": "A", "to": "B", "in which": "the guest moves 2.75 Å and an atom of Zr moves 1.55 Å", "top, eV": 0.15}, {"from": "B", "to": "B", "in which": "the guest moves 0.66 Å", "top, eV": 0.13}, {"from": "B", "to": "A", "in which": "the guest moves 2.75 Å and an atom of Zr moves 1.55 Å", "top, eV": 0.15}]}, "run_times": ["r²SCAN relaxation of the perfect supercell, in our DFT code (96 atoms): 91 s on 16 vCPUs (AMD EPYC).", "r²SCAN single points at the full cutoff, on the fine mesh with a search for lower electronic states, and on the coarse mesh, in our DFT code (96 atoms): 557 s on 16 vCPUs (AMD EPYC).", "single points in PBEsol, RPBE, optB86b-vdW, in our DFT code (96 atoms): 147 s on 8 vCPUs (AMD EPYC).", "relaxations of a reference crystal or molecule in each functional, in our DFT code, 4 runs (1 to 2 atoms): 6 to 13 s each on 8 vCPUs (AMD EPYC, Intel Xeon).", "a search for forms and paths with the learned potential PET-MAD-S 1.6, which only proposes structures (97 atoms): 475 s on 8 vCPUs (AMD EPYC).", "a stretch of the search for the lowest path, which is many r²SCAN relaxations and elastic bands, in our DFT code (97 atoms): 823 s on one H100.", "r²SCAN single points at the full cutoff, on the fine mesh with a search for lower electronic states, and on the coarse mesh, in our DFT code, 4 runs (97 atoms): 37 to 48 s each on one H100.", "single points in PBEsol, RPBE, optB86b-vdW, in our DFT code (97 atoms): 28 s on one H100."]}